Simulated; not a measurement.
{"formula": "Co3O4", "space_group": "Fd-3m", "property": "a first look at the mean thermal expansion and, from orthorhombic up, each axis's", "method": {"name": "quasi-harmonic phonons in a learned potential, starting from the crystal as relaxed in r²SCAN+U (U = 2.3 eV on Co)", "program": "the learned potential PET-OMat", "settings": {"potential": "PET-OMat"}, "run_in": "PET-OMat", "by_quantity": ["bulk modulus: PET-OMat, Reuss's bound at 300 K, on a structure that the potential relaxed and DFT didn't", "Grüneisen parameter, linear thermal expansion: PET-OMat, quasi-harmonic to first order, on a structure that the potential relaxed and DFT didn't, at 300 K", "heat capacity: PET-OMat, quasi-harmonic to first order, at constant pressure, on a structure that the potential relaxed and DFT didn't, at 300 K", "mean linear thermal expansion: PET-OMat, quasi-harmonic to first order, on a structure that the potential relaxed and DFT didn't"], "in_general": "The potential, not DFT, relaxes the crystal, whose phonons are calculated with it pulled and pushed. Grüneisen's relation gives the expansion, at the volume of 0 K. A potential's phonons can change erratically with strain. Which axis expands most is often wrong. The potential gives the forces and stresses. Our own scripts relax the crystal and take its compliance and force constants by finite differences, phonopy interpolates those, and the scripts sum over the modes.", "caveats": ["This first-order formula was chosen here over the full quasi-harmonic one because it matched measured expansions better, and this crystal may have been among those compared."]}, "structure": {"origin_choice": 2, "cell": {"a": 8.084}, "sites": [["Co", "8a", 0.125, 0.125, 0.125], ["Co", "16d", 0.5, 0.5, 0.5], ["O", "32e", 0.2639, 0.2639, 0.2639]], "relaxed_in": "r²SCAN+U (U = 2.3 eV on Co)", "starting_structure": "a measured one from the Crystallography Open Database"}, "values": {"mean_linear_thermal_expansion_at_300_K_by_a_learned_potential_in_10⁻⁶/K": 4.4, "mean_linear_thermal_expansion_from_300_to_1000_K_by_a_learned_potential_in_10⁻⁶/K": 6.0, "mean_Grüneisen_parameter_at_300_K_by_a_learned_potential": 0.81, "thermal_pressure_coefficient_at_300_K_by_a_learned_potential_in_MPa/K": 2.5, "Reuss_bulk_modulus_at_300_K_by_a_learned_potential_in_GPa": "186.5 (and 191.0 at 0 K without vibrations)", "heat_capacity_at_constant_pressure_at_300_K_by_a_learned_potential_in_J/(K·mol_of_atoms)": 18.0, "thermal_expansion_along_a_at_300_K_by_a_learned_potential_in_10⁻⁶/K": 4.4, "thermal_expansion_along_b_at_300_K_by_a_learned_potential_in_10⁻⁶/K": 4.4, "thermal_expansion_along_c_at_300_K_by_a_learned_potential_in_10⁻⁶/K": 4.4}, "notes_on_the_results": {"notes": ["Thermal expansion, quasi-harmonic to first order, in the learned potential PET-OMat, which learned PBE. The potential itself relaxed the crystal, to 9.62 Å³ per atom, and every value here is for that structure, which DFT didn't relax. The phonons are on a dense mesh, with the crystal pulled and pushed a little. It leaves out electrons, spins, defects, melting and other changes of phase, and any anharmonicity beyond the modes' shift with strain. PET-OMat learned the oxides and fluorides of Co with a Hubbard U. PET-OMat takes no spins as input, and learned mostly from parallel ones.", "At 300 K the mean linear coefficient is 4.4 × 10⁻⁶/K. The mean coefficient is 0.6 at 100 K, 2.9 at 200 K, 5.3 at 400 K, 5.8 at 500 K, 6.2 at 700 K, 6.5 at 1000 K and 6.6 at 1300 K, and averages 6.0 from 300 to 1000 K. The modes and the stiffness are kept as at 0 K, so a real crystal's coefficient usually rises further when hot.", "At 300 K the coefficient is the mean Grüneisen parameter, 0.81, times the heat capacity, 3.07 J/(K cm³), over three times the bulk modulus, 187.3 GPa by Reuss's bound, all at the volume that zero-point motion gives at 0 K. The first two multiply to the thermal pressure coefficient, by which the pressure rises at fixed volume: 2.50 MPa/K.", "The lowest third of the modes, at 206 cm⁻¹ on average and with 82% of their kinetic energy on Co, have a Grüneisen parameter of 0.41, and add 1.0 × 10⁻⁶/K to the mean coefficient. For the middle third (439 cm⁻¹, 67% on O) those are 1.05 and 1.9, and for the highest (584 cm⁻¹, 86% on O) 1.18 and 1.6.", "Zero-point motion changes the static crystal's volume by +0.70%, and warming to 300 K by a further +0.17%. That takes the bulk modulus from the static crystal's 191.0 GPa to 186.5. The heat capacity at 300 K is 17.9 J/(K·mol of atoms) at constant volume, and 18.0 at constant pressure."]}, "run_times": {"this_calculation": ["The learned potential PET-OMat, relaxation (14 atoms): 12 s on 4 vCPUs (AMD EPYC).", "The learned potential PET-OMat, relaxation, and quasi-harmonic phonons in supercells (14-atom unit cell): 88 s on 4 vCPUs (AMD EPYC).", "Together these used 6.7 vCPU-minutes."]}}